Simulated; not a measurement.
{"formula": "HfZrO4", "space_group": "Cmmm", "property": "elastic stiffness", "method": {"name": "r²SCAN, from the stresses under strains of about 1% with the atoms relaxed, at 0 K", "program": "dft", "known_error": "In our tests of r²SCAN on semiconductors and insulators without moments, the bulk modulus was typically 6% from the measured one (167 crystals), and the shear modulus 4%, mostly too high (57)."}, "notes": ["The constants are the independent ones, in Voigt's notation, with x along a and y in the plane of a and b.", "The first three moduli are a polycrystal's, as Hill's means of Reuss's and Voigt's bounds, and they give the sound speeds and the Debye temperature. The hydrostatic bulk modulus is a single crystal's, in the limit of zero pressure. The minimum conductivity is Cahill's estimate of what vibrations alone would carry in the same solid fully disordered, at high temperature, and isn't the crystal's.", "An elastically stable crystal can still have unstable vibrations.", "The values leave out spin–orbit coupling.", "The remaining notes are on the crystal's structure and ground state.", "The gap in r²SCAN is typically 20 to 30% too narrow, by our tests."], "caution": "The crystal's structure or ground state is in some doubt; see the notes after the results.", "structure": {"cell": {"a": 6.856, "b": 6.871, "c": 3.239}, "sites": [["Hf", "2a", 0, 0, 0], ["Zr", "2c", 0.5, 0, 0.5], ["O", "4g", 0.3043, 0, 0], ["O", "4j", 0, 0.1935, 0.5]], "relaxed_in": "r²SCAN", "starting_structure": "a calculated one from the Materials Project"}, "values": {"bulk_modulus_GPa": 220, "shear_modulus_GPa": 104, "young_modulus_GPa": 268, "poisson_ratio": 0.3, "elastically_stable": true, "elastic_constants_GPa": {"C11": 446, "C12": 22.7, "C13": 154, "C22": 438, "C23": 150, "C33": 477, "C44": 101, "C55": 107, "C66": 40.1}, "density_g_per_cm3": 7.26, "hydrostatic_bulk_modulus_GPa": 216, "bulk_modulus_bounds_GPa": [216, 224], "shear_modulus_bounds_GPa": [88.4, 119], "universal_anisotropy_index": 1.7, "bulk_over_shear_modulus": 2.12, "young_moduli_along_x_y_z_GPa": [394, 389, 378], "linear_compressibilities_along_x_y_z_per_TPa": [1.83, 1.88, 0.92], "longitudinal_sound_speed_km_per_s": 7.02, "transverse_sound_speed_km_per_s": 3.78, "mean_sound_speed_km_per_s": 4.21, "debye_temperature_K": 538, "minimum_lattice_thermal_conductivity_W_per_m_K": 1.5}, "ground_state": {"method": "r²SCAN", "program": "dft", "energy_above_hull_meV_per_atom": 52, "magnetic_order": "none"}, "notes_on_the_results": {"notes": ["The remaining notes are on the crystal's structure and ground state.", "Another structure of this formula, one from the Materials Project in space group I4_1md, lies 15 meV per atom below the crystal."]}, "run_times": {"this_property": ["r²SCAN relaxation in a fixed cell for the elastic constants, 6 runs (6 atoms, 216 k-points): from 16 s (4 steps) to 19 s (5 steps) on 4 vCPUs (AMD EPYC), summing to 1.7 min."]}}